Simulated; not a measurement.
{"formula": "PuTaO6", "space_group": "C2/m", "property": "electric field gradients and quadrupole couplings", "method": {"name": "r²SCAN+U (U = 1 eV on Pu)", "program": "dft", "known_error": "In our tests on 74 crystals, none a known magnet or with a U, 83 quadrupole couplings lay typically 10% from the measured ones, but small ones can be far off, and in four salts with nearly degenerate d orbitals Fe's Mössbauer splittings were mostly 1.6 to 3 times too large."}, "notes": ["The gradients are for atoms at rest. Vzz is the tensor's principal value of largest size. A coupling is the size of eQVzz/h, for the isotope's tabulated quadrupole moment Q (Stone, IAEA, INDC(NDS)-0833, 2021). A site's number counts its element's sites in the structure's order.", "Spin–orbit coupling is left out, which can move the gradients at and beside Pu and Ta. In our tests it moved some heavy elements' by next to nothing, and Bi's in Bi₂Se₃ by over half.", "The gradients are those of the magnetic state, whose order, uneven filling of the orbitals or slight distortion can give a site a gradient or an asymmetry that the structure's symmetry forbids. Where it makes a site's atoms differ, the largest is given. An NQR line leaves out the hyperfine field of that order, which would split it.", "The remaining notes are on the crystal's structure and ground state.", "With spin–orbit coupling a gap in r²SCAN+U is usually too narrow, so it needn't be nearer the real one than the gap without.", "r²SCAN+U can choose the wrong magnetic order, or give one to a crystal that really has none."], "caution": "The crystal's structure or ground state is in some doubt; see the notes after the results.", "structure": {"cell": {"a": 9.421, "b": 5.594, "c": 5.432, "beta": 125.3}, "sites": [["Pu", "2a", 0, 0, 0], ["Ta", "2d", 0, 0.5, 0.5], ["O", "4i", 0.2511, 0, 0.3405], ["O", "8j", 0.0451, 0.2515, 0.7935]], "relaxed_in": "r²SCAN+U (U = 1 eV on Pu)", "starting_structure": "a calculated one from the Alexandria database"}, "values": {"sites": {"Pu": {"Vzz_1e21_V_per_m2": null}, "Ta": {"Vzz_1e21_V_per_m2": -1.43, "asymmetry": 0.39, "isotope": "181Ta", "quadrupole_coupling_size_MHz": 109, "highest_NQR_line_MHz": 23.0}, "O1": {"Vzz_1e21_V_per_m2": 5.64, "asymmetry": 0.08, "Vzz_axis": "towards a neighbouring Pu", "isotope": "17O", "quadrupole_coupling_size_MHz": 3.49, "highest_NQR_line_MHz": 1.05}, "O2": {"Vzz_1e21_V_per_m2": 5.55, "asymmetry": 0.03, "Vzz_axis": "towards a neighbouring Pu", "isotope": "17O", "quadrupole_coupling_size_MHz": 3.43, "highest_NQR_line_MHz": 1.03}}}, "ground_state": {"method": "r²SCAN+U", "program": "dft", "energy_above_hull_meV_per_atom": 255, "magnetic_order": "antiferromagnetic"}, "notes_on_the_results": {"notes": ["In 10²¹ V/m², Vzz comes out as +4.19 (asymmetry 0.07) at Pu. That isn't given as a value, since the f shell may be partly filled, and this calculation can't be relied on for which of its orbitals are filled.", "By Löwdin's projections, O1's p orbital along the axis of Vzz holds 1.47 electrons, and the two across it 1.61 each on average; O2's p orbital along the axis of Vzz holds 1.47 electrons, and the two across it 1.61 each on average. These counts move charge from anions to cations, so they compare only between sites with like neighbours, and to about 0.03 electron. In our tests an imbalance of under 0.2 electron followed the gradient poorly.", "The remaining notes are on the crystal's structure and ground state.", "The ground state's moments on plutonium are the spins alone, without the orbital moments that spin–orbit coupling brings. The real moments on plutonium, and their order, may be quite different, or they may vanish.", "The electrons with a U may settle in several states, and this is the lowest that a search found in this cell."]}, "run_times": {"this_property": ["r²SCAN+U single point with electric field gradients (16 atoms, 192 k-points, spin-polarised): 26 s on 16 vCPUs (Intel Xeon).", "r²SCAN+U single point (16 atoms, 192 k-points, spin-polarised): 45 s on 16 vCPUs (Intel Xeon).", "Together these used 19 vCPU-minutes."]}}